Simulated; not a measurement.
{"formula": "Ti3Co5B2", "space_group": "P4/mbm", "property": "surface energy and work function", "of": {"face": "(1 0 0)", "terminations": ["Ti, with Co at 0.39 Å, Co at 0.90 Å, Ti at 1.29 Å, B at 1.74 Å, Co at 2.20 Å, TiCo at 2.78 Å and Co at 3.36 Å beneath it as cut", "B, with Co at 0.44 Å beneath it as cut"]}, "method": {"name": "r²SCAN on a slab", "program": "dft", "known_error": "In our r²SCAN tests on four faces of Fe and Ni, work functions were 0.25 to 1.0 eV too low, and Fe's mean surface energy matched measurement; other magnets' are untested."}, "notes": ["The surface stress is rough: in our test on one face of a metal, it went from 0.8 to 1.9 N/m with the mesh and the thickness.", "The moments are sizes, for each element's outermost atoms, however deep those lie. Each is within a sphere whose radius is about 0.4 of its atom's shortest bond, so a change in that bond at the face changes the value by that alone.", "The cut breaks 31.7 Ti–Co (2.46 to 2.72 Å), 11.9 Co–Co (2.47 to 2.75 Å), 11.9 Ti–B (2.45 to 2.60 Å), 7.9 Co–B (2.06 Å) and 7.9 Ti–Ti (3.14 to 3.20 Å) bonds per nm², for the two new faces together.", "The slab's two sides differ, so its energy and stress are their means, and any pair of numbers is in the order of the terminations.", "The slab is bare and stoichiometric. A learned potential (PET-OMat) chose its cut and starting positions, from which r²SCAN relaxed it, with its middle held. A reconstruction may have been missed, and no other thickness was tried.", "The remaining notes are on the crystal's structure and ground state.", "r²SCAN puts the magnetic metals Cr, Fe and Co too low in energy beside many of their compounds, so one that has been made can seem unstable, most of all where that element is among its competing phases.", "r²SCAN can give a metal moments that are too large, or that the real one lacks, and can choose the wrong order."], "caution": "Some of these results are doubtful; see the notes after them.", "values": {"mean_surface_energy_J_per_m2": 2.84, "work_function_eV": [4.35, 4.75], "mean_tensile_surface_stress_averaged_over_directions_N_per_m": 3.0, "outer_atoms_move_out_from_slab_middle_A": [{"Ti": -0.16}, {"B": -0.31}], "moment_within_spheres_of_topmost_atoms_μB": [{"Co": 1.26}, {"Co": 0.75}], "their_moment_within_spheres_in_the_crystal_μB": [{"Co": 0.84}, {"Co": 0.97}]}, "structure": {"cell": {"a": 8.576, "c": 2.943}, "sites": [["Ti", "2a", 0, 0, 0], ["Ti", "4g", 0.1749, 0.6749, 0], ["Co", "2c", 0, 0.5, 0.5], ["Co", "8j", 0.0692, 0.2201, 0.5], ["B", "4g", 0.3784, 0.8784, 0]], "relaxed_in": "r²SCAN", "starting_structure": "a measured one from the Crystallography Open Database", "slab": {"atoms": 80, "thickness_A": 17.1, "surface_cell": {"a": 2.94, "b": 17.15, "gamma": 90.0}}}, "ground_state": {"method": "r²SCAN", "program": "dft", "energy_above_hull_meV_per_atom": 15, "magnetic_order": "antiferromagnetic"}, "notes_on_the_results": {"notes": ["The slab was started in the crystal's magnetic order, and no other was tried, but the spins of some Co atoms near a face turned over.", "Another cut of this face, which the learned potential puts about as low or lower, wasn't calculated to the end or failed a check.", "The remaining notes are on the crystal's structure and ground state.", "In its magnetic order, a distortion strains the crystal by up to 1.0% and shifts atoms by up to 0.02 Å, which is averaged out in the structure that is given."]}, "run_times": {"this_property": ["The learned potential PET-OMat, first guess at the structure, which DFT may not use (40 atoms): 9 s on 4 vCPUs (AMD EPYC).", "The learned potential PET-OMat, screening and relaxations of candidate slabs, 3 runs (at most 96 atoms): from 95 s (1 face) to 4.0 min (3 faces) on 16 vCPUs (AMD EPYC), summing to 7.7 min.", "r²SCAN relaxation in a fixed cell, 6 runs (spin-polarised, cell with vacuum): from 2.5 min (40 atoms, 39 k-points, 5 steps) to 20 min (80 atoms, 26 k-points, 10 steps) on 16 vCPUs (AMD EPYC), summing to 70 min.", "r²SCAN single point, 9 runs (spin-polarised): from 2.2 min (40 atoms, 95 k-points, cell with vacuum) to 16 min (80 atoms, 57 k-points, cell with vacuum) on 16 vCPUs (AMD EPYC), summing to 70 min.", "Together these used 39 vCPU-hours.", "These runs were for 6 cuts of its faces together."]}}